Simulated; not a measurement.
{"formula": "CuGaS2", "space_group": "I-42d", "property": "point defect", "of": {"defect": "F on S's site"}, "method": {"name": "HSE06 supercell at one k-point, with the atoms held where r²SCAN left them after a search in PBEsol, and corrected for its size", "program": "VASP 6.6.1, with our DFT code for the band gap and the permittivities, and pydefect 0.10.1 for the correction", "known_error": "Twenty donors' levels were 0.13 eV from measured ones on average, but the eight deeper than 0.1 eV were 0.3 off and the worst 1.2."}, "notes": ["Charges from +1 to −3 were calculated, in a supercell of 48 atoms whose images lie 9.9 Å apart. There, at one mean-value k-point, away from Γ, VASP relaxed 18 defect structures with PBEsol, and then, with r²SCAN, the best at each charge that the defect held. A relaxation stops, often at its first step in the second functional, once it is predicted to gain under 4 meV more in the first or 8 meV in the second, and that gain is counted. One that runs out of steps may have up to 50 meV left. The size correction (after Kumagai and Oba) uses a static permittivity of 9.5 to 10.2 by axis.", "Only the nearest neighbours are listed, so longer bonds may be left out.", "The remaining notes are on the crystal's structure and ground state.", "r²SCAN puts Cu's and Ag's filled d levels too high, so such a compound's gap is typically 0.6 to 1.1 eV too narrow, and can close."], "structure": {"cell": {"a": 5.319, "c": 10.511}, "sites": [["Cu", "4a", 0, 0, 0], ["Ga", "4b", 0, 0, 0.5], ["S", "8d", 0.25, 0.25, 0.125]], "relaxed_in": "r²SCAN", "starting_structure": "a measured one from the Crystallography Open Database"}, "values": {"host_band_gap_eV": 2.15, "stable_charges": [1, -1], "transition_levels": [{"charges": "+1/-1", "above_valence_band_eV": 1.41, "below_conduction_band_eV": 0.74}]}, "ground_state": {"method": "r²SCAN", "program": "our DFT code", "energy_above_hull_meV_per_atom": 0, "magnetic_order": "none"}, "notes_on_the_results": {"notes": ["VASP then ran HSE06 on four of the defect's structures and on the perfect cell, with the atoms held. Those are the states that were stable in r²SCAN or might become so, and the hybrid hasn't tested any other charge. The valence-band top is the perfect cell's highest level, moved by r²SCAN's step from its k-point to the true top, and the gap of 2.1 eV is HSE06's by our DFT code.", "As the Fermi level rises through the gap, the defect's charge goes from +1 to −1. (+1/−1) lies 1.41 eV above the valence-band top and 0.74 eV below the conduction-band bottom. It takes more than one electron at once (negative U), and there the charge 0 lies 0.31 eV higher.", "Counting from the valence-band top, the study from r²SCAN's energies, in the same gap, has (+1/−1) at 1.34 eV.", "At a charge of +1, it has 2 Ga at 1.98 Å, where S had 2 Cu at 2.29 Å and 2 Ga at 2.29 Å, and lies 0.7 Å off the site. At a charge of −1, it has 1 Ga at 1.98 Å and 2 Cu at 2.24 to 2.30 Å, where S had 2 Cu at 2.29 Å and 2 Ga at 2.29 Å, and lies 1.0 Å off the site."]}, "run_times": {"this_property": ["Our DFT code, r²SCAN single point (8 atoms, 75 k-points): 6 s on 4 vCPUs (AMD EPYC).", "Our DFT code, HSE06 single point (8 atoms, 5×5×5 k-mesh): 29 s on 16 vCPUs (AMD EPYC).", "Our DFT code, r²SCAN single point with band energies (8 atoms, 147 k-points, bands at 4 k-points): 5 s on 4 vCPUs (AMD EPYC).", "Our DFT code, r²SCAN DFPT Γ-point phonons, permittivity and Born charges with their ground state (8 atoms, 147 k-points, 147-point k-mesh for the density and further k-points of its own for the field's response): 31 s on 16 vCPUs (AMD EPYC).", "pydefect, finite-size charge corrections, 24 runs: 2 to 3 s each on 4 vCPUs, summing to 49 s.", "Its runs, timed or not, include those on the perfect crystal, and the semilocal search for the defect's structures."]}}